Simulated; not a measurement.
{"material": "amorphous SiO₂/largely crystalline HfO₂ with an oxide layer of 75% Ra and 25% Dy", "family": "dipole layers between amorphous silica and largely crystalline hafnia", "design": {"dopant": "Ra", "codopant": "Dy", "share": 25}, "added_cations_1e14_per_cm2": {"Dy": 1.81, "Ra": 5.44}, "method": "Learned potentials made this structure. NEP89 quenched the two films, and PET-MAD relaxed them, and then, with every mass set to 25 u, melted the middle of the stack at 5000 K, held it at 3200 K for 4.5 ps, cooled it to 1400 K in 9 ps and then to 100 K, and relaxed it. r²SCAN in our DFT code at 500 eV (PAW, Γ point, dipole correction) then relaxed it for up to 12 steps, towards 0.12 eV/Å. Atoms tagged 0 stayed where the potentials put them, and those tagged 2 moved as one body. The undoped stacks' and crystalline oxides' values were calculated beforehand in our DFT code, with the same PAW files. A threshold shift is the vacuum step of a blank, which is the same stack with a layer of HfO₂, less this stack's. The learned potential is poor for open 4f shells, so it melted Y in place of Dy, and only the DFT relaxation tells the two apart. There Dy is trivalent, with its 4f electrons held in the core, so their levels are left out of the gap.", "check_against_measurements": "This method missed its check: for six elements, differences between mean shifts were 0.32 V off, where 0.25 was allowed and predicting no change gives 0.44. That supports a large change's direction, and not its size. The other quantities are unchecked. Measured with Dy alone, in other stacks: about −0.25 V from a 1 nm cap, of which an unknown share reached the interface (Van Elshocht et al., Journal of Vacuum Science and Technology B 27, 209, 2009). No measured shift was compared for Ra.", "limits": "There is no silicon channel, gate metal or fixed charge, and the layer was put at the interface by hand. The potentials have no explicit long-range electrostatics. PET-MAD's energies favour large dipoles more than r²SCAN's do, so it probably exaggerates differences between layers. The slab's free faces can set its gap. The melt's height is fixed by an assumed volume for each oxide, which the added thickness mostly repeats.", "note": "This is one small glass. Its step scatters from glass to glass by 0.6 to 1.2 V, depending on the layer, so only the mean of many is a prediction. A state's shares are as our DFT code divides it among the atoms, and another division would give other shares.", "caution": "Some of these results are doubtful; see the notes after them.", "zero_of_the_shifts": "The blank only adds HfO₂ to HfO₂, which should shift nothing, yet its vacuum step lies 0.26 ± 0.05 V from that of the stack with no layer, for an unknown cause. So the zero of these shifts is unsure by about that much, and those from the blank were mostly more negative than the measured ones.", "threshold_shift_of_all_cells_V": {"mean": -1.025, "standard_error": 0.08, "cells": 124, "mean_from_the_stack_with_no_layer": -0.768}, "r2SCAN": {"vacuum_step_hafnia_less_silica_eV": 0.136, "slab_gap_eV": 3.809, "highest_filled_state_shares": {"O": 0.95, "Si": 0.0, "Hf": 0.05, "Ra": 0.0, "Dy": 0.0}, "lowest_empty_state_shares": {"O": 0.63, "Si": 0.16, "Hf": 0.06, "Ra": 0.12, "Dy": 0.02}, "threshold_shift_V": -1.105, "largest_force_left_eV_per_angstrom": 0.309, "dopants": {"Dy": {"effective_coordination_number": 5.02, "oxygen_bond_angstrom": 2.257, "share_of_its_oxygens_on_Si": 0.36, "share_of_its_oxygens_on_Hf": 0.73}, "Ra": {"effective_coordination_number": 5.82, "oxygen_bond_angstrom": 2.79, "share_of_its_oxygens_on_Si": 0.29, "share_of_its_oxygens_on_Hf": 0.81}}, "Si_O_Si_bridges": 44, "oxygens_on_one_Si": 8, "O_O_bonds": 0}, "structure_from_the_learned_potentials": {"cell_angstrom": [10.5, 10.5, 30.0], "elements": "O O O Si O O Si O O Si Si Si O O Si Si O Si O Si O Si Si Si O O Si O Si O O O Si Si O O Si O O Si O O Si O O O O O O O O O O Si O Si Si O O Si O O O O O O O O Si O O O O Hf Hf O O O O O O O O Hf Hf O O Hf O O O Hf O O O O Hf Hf O O O O Hf O Hf O O O Hf O Hf Hf O O O O O Hf Hf Hf O O O Hf Hf O O Hf O Hf O O O Hf O Hf O O O O Hf O Hf O Ra Ra O O O Ra O Ra Dy O Dy O Ra O Ra O O", "tags": "01101111001111000100001000001101110101111011110100001100111001111000101021211221222121121211111111222211122221221211122112212211122222112112221111111111111111111", "positions_angstrom": [[9.99, 1.163, 5.39], [3.353, 1.238, 11.487], [9.155, 0.236, 13.123], [6.334, 0.602, 7.18], [9.886, 8.035, 9.395], [8.398, 5.64, 14.024], [8.488, 5.662, 12.446], [2.022, 3.611, 11.784], [8.33, 4.993, 7.883], [7.31, 4.896, 9.147], [1.024, 2.975, 8.774], [4.181, 8.958, 9.712], [6.988, 1.139, 10.947], [0.229, 3.93, 9.802], [10.016, 8.405, 7.771], [2.273, 7.023, 7.0], [2.165, 5.665, 6.102], [8.516, 7.627, 10.229], [5.89, 4.426, 8.466], [10.462, 2.546, 6.179], [2.137, 4.033, 8.172], [7.879, 7.685, 5.957], [5.15, 4.995, 11.874], [8.198, 4.75, 6.266], [9.816, 9.944, 7.27], [5.176, 10.099, 6.628], [4.969, 8.501, 6.85], [7.59, 0.715, 6.162], [3.385, 2.711, 12.146], [7.492, 6.431, 9.712], [8.616, 7.689, 7.394], [0.19, 2.146, 13.339], [0.805, 4.584, 11.136], [7.979, 2.444, 11.244], [2.608, 6.528, 8.525], [7.714, 3.687, 10.204], [9.007, 10.452, 5.945], [9.964, 4.832, 12.068], [4.334, 5.528, 10.553], [6.803, 10.266, 10.099], [2.493, 1.877, 16.127], [3.49, 7.952, 6.406], [3.869, 2.098, 15.261], [8.842, 7.084, 11.73], [2.937, 10.01, 9.52], [0.96, 0.215, 11.449], [8.546, 9.016, 5.193], [7.775, 2.764, 12.847], [6.987, 0.029, 8.545], [0.841, 7.789, 7.049], [8.214, 6.169, 5.423], [1.482, 3.083, 5.819], [3.482, 7.852, 10.639], [10.246, 1.03, 12.227], [6.249, 7.796, 6.112], [5.566, 3.624, 7.067], [3.02, 6.397, 10.1], [6.824, 5.276, 12.063], [1.807, 1.799, 9.503], [2.477, 4.132, 6.587], [10.492, 2.224, 7.762], [4.817, 3.368, 11.742], [7.763, 9.047, 10.526], [5.32, 9.765, 10.542], [4.773, 0.778, 15.331], [5.664, 2.043, 7.38], [4.088, 3.887, 6.439], [4.992, 8.235, 8.439], [2.22, 0.617, 10.487], [6.736, 4.058, 6.019], [1.662, 5.945, 10.903], [9.41, 3.754, 5.836], [3.591, 0.47, 22.793], [9.144, 0.836, 20.583], [2.179, 5.727, 23.278], [2.388, 2.271, 20.978], [5.307, 0.142, 19.805], [8.799, 2.229, 24.757], [8.801, 9.224, 24.759], [2.439, 5.588, 16.323], [1.064, 0.478, 22.992], [6.315, 3.979, 22.993], [0.742, 9.228, 24.805], [8.431, 3.991, 20.714], [10.095, 0.477, 24.385], [2.507, 9.479, 20.972], [10.003, 5.309, 20.49], [2.18, 9.227, 23.278], [3.468, 3.284, 18.322], [8.8, 5.729, 24.76], [10.048, 9.53, 20.711], [1.101, 3.976, 20.604], [0.282, 0.802, 18.813], [8.282, 3.376, 18.783], [2.167, 5.489, 21.16], [8.054, 0.298, 18.937], [8.943, 2.194, 14.534], [9.197, 4.011, 17.211], [8.843, 7.472, 22.8], [3.55, 9.225, 24.751], [8.843, 0.473, 22.802], [0.741, 2.228, 24.806], [1.163, 9.485, 19.442], [7.961, 0.822, 15.461], [6.781, 9.277, 19.44], [6.316, 0.48, 22.992], [3.59, 3.974, 22.795], [1.062, 3.977, 22.99], [4.843, 7.477, 24.38], [0.785, 3.902, 18.491], [7.431, 9.228, 23.285], [2.178, 2.228, 23.277], [7.553, 9.078, 21.202], [5.989, 2.228, 24.806], [7.568, 5.774, 21.156], [0.564, 7.544, 19.782], [8.277, 7.721, 19.06], [4.842, 0.476, 24.378], [10.095, 3.977, 24.384], [4.132, 4.969, 17.308], [10.083, 2.613, 20.856], [1.064, 7.477, 22.992], [6.316, 7.479, 22.994], [1.854, 2.107, 17.99], [4.843, 3.977, 24.379], [5.99, 5.727, 24.807], [8.926, 5.944, 17.149], [6.962, 6.729, 17.7], [3.348, 6.312, 18.568], [7.43, 2.228, 23.284], [3.548, 2.226, 24.748], [3.55, 5.729, 24.749], [0.743, 5.726, 24.804], [10.095, 7.476, 24.384], [10.307, 2.842, 15.995], [9.291, 7.412, 20.726], [3.592, 7.473, 22.793], [2.812, 0.457, 18.766], [6.908, 8.7, 17.037], [8.84, 3.976, 22.802], [7.43, 5.728, 23.286], [5.989, 9.23, 24.806], [3.589, 0.612, 20.671], [7.795, 3.542, 15.811], [4.728, 5.968, 20.733], [1.341, 4.464, 14.426], [5.6, 7.721, 18.983], [7.557, 2.166, 21.16], [9.467, 1.832, 11.007], [6.507, 10.323, 13.548], [5.581, 6.245, 16.158], [6.192, 2.05, 17.831], [6.351, 4.92, 14.632], [3.322, 2.505, 13.753], [1.285, 6.374, 18.116], [5.943, 5.018, 18.359], [9.336, 9.631, 16.796], [4.613, 5.424, 13.309], [4.019, 8.788, 16.97], [1.427, 8.608, 17.611], [4.692, 3.453, 15.748]]}, "structure_after_r2SCAN": {"cell_angstrom": [10.5, 10.5, 30.0], "elements": "O O O Si O O Si O O Si Si Si O O Si Si O Si O Si O Si Si Si O O Si O Si O O O Si Si O O Si O O Si O O Si O O O O O O O O O O Si O Si Si O O Si O O O O O O O O Si O O O O Hf Hf O O O O O O O O Hf Hf O O Hf O O O Hf O O O O Hf Hf O O O O Hf O Hf O O O Hf O Hf Hf O O O O O Hf Hf Hf O O O Hf Hf O O Hf O Hf O O O Hf O Hf O O O O Hf O Hf O Ra Ra O O O Ra O Ra Dy O Dy O Ra O Ra O O", "tags": "01101111001111000100001000001101110101111011110100001100111001111000101021211221222121121211111111222211122221221211122112212211122222112112221111111111111111111", "positions_angstrom": [[9.99, 1.163, 5.39], [3.436, 1.262, 11.397], [9.301, -0.12, 12.873], [6.334, 0.602, 7.18], [9.915, 8.03, 9.372], [8.442, 5.741, 13.99], [8.563, 5.643, 12.42], [2.104, 3.578, 11.783], [8.33, 4.993, 7.883], [7.31, 4.896, 9.147], [1.04, 2.959, 8.78], [4.227, 8.96, 9.728], [7.023, 1.156, 10.951], [0.281, 3.886, 9.849], [10.016, 8.405, 7.771], [2.273, 7.023, 7.0], [2.165, 5.665, 6.102], [8.538, 7.623, 10.206], [5.89, 4.426, 8.466], [10.462, 2.546, 6.179], [2.137, 4.033, 8.172], [7.879, 7.685, 5.957], [5.192, 5.042, 11.827], [8.198, 4.75, 6.266], [9.816, 9.944, 7.27], [5.176, 10.099, 6.628], [4.969, 8.501, 6.85], [7.59, 0.715, 6.162], [3.49, 2.695, 12.118], [7.492, 6.445, 9.673], [8.616, 7.689, 7.394], [0.23, 2.005, 13.294], [0.874, 4.54, 11.179], [8.046, 2.428, 11.225], [2.608, 6.528, 8.525], [7.757, 3.672, 10.161], [9.007, 10.452, 5.945], [10.048, 4.805, 12.116], [4.4, 5.601, 10.494], [6.838, 10.278, 10.133], [2.732, 2.094, 16.135], [3.49, 7.952, 6.406], [4.112, 2.176, 15.236], [8.92, 7.037, 11.662], [3.038, 10.036, 9.435], [1.058, 0.195, 11.333], [8.546, 9.016, 5.193], [7.918, 2.854, 12.795], [6.987, 0.029, 8.545], [0.841, 7.789, 7.049], [8.214, 6.169, 5.423], [1.482, 3.083, 5.819], [3.444, 7.89, 10.638], [10.288, 0.897, 12.159], [6.249, 7.796, 6.112], [5.566, 3.624, 7.067], [3.041, 6.417, 10.101], [6.866, 5.305, 12.02], [1.907, 1.779, 9.386], [2.477, 4.132, 6.587], [10.492, 2.224, 7.762], [4.872, 3.426, 11.672], [7.804, 9.039, 10.493], [5.371, 9.727, 10.565], [4.996, 0.851, 15.366], [5.664, 2.043, 7.38], [4.088, 3.887, 6.439], [4.992, 8.235, 8.439], [2.311, 0.628, 10.414], [6.736, 4.058, 6.019], [1.717, 5.911, 10.914], [9.41, 3.754, 5.836], [4.05, 0.704, 22.763], [9.603, 1.111, 20.442], [2.638, 5.961, 23.248], [2.813, 2.499, 20.937], [5.724, 0.443, 19.91], [9.259, 2.463, 24.727], [9.261, 9.458, 24.728], [2.764, 5.829, 16.339], [1.523, 0.712, 22.962], [6.774, 4.213, 22.963], [1.201, 9.462, 24.774], [8.884, 4.21, 20.651], [10.554, 0.711, 24.355], [2.876, 9.691, 20.994], [10.433, 5.525, 20.386], [2.639, 9.461, 23.248], [3.986, 3.409, 18.274], [9.26, 5.963, 24.73], [10.368, 9.76, 20.662], [1.544, 4.224, 20.613], [0.656, 1.02, 18.864], [8.738, 3.528, 18.745], [2.625, 5.733, 21.145], [8.392, 0.478, 18.861], [9.106, 2.487, 14.501], [9.422, 4.28, 17.087], [9.302, 7.706, 22.77], [4.009, 9.459, 24.721], [9.302, 0.707, 22.771], [1.2, 2.462, 24.775], [1.539, 9.671, 19.454], [8.374, 1.021, 15.437], [7.138, 9.58, 19.489], [6.775, 0.714, 22.962], [4.049, 4.208, 22.764], [1.521, 4.211, 22.96], [5.302, 7.711, 24.349], [1.324, 4.086, 18.53], [7.89, 9.462, 23.255], [2.637, 2.462, 23.247], [7.904, 9.173, 21.185], [6.448, 2.462, 24.776], [8.021, 6.019, 21.105], [0.902, 7.761, 19.819], [8.58, 8.023, 18.91], [5.302, 0.71, 24.348], [10.554, 4.211, 24.354], [4.475, 5.2, 17.303], [10.526, 2.856, 20.861], [1.524, 7.711, 22.961], [6.775, 7.713, 22.964], [2.325, 2.314, 18.057], [5.302, 4.211, 24.348], [6.449, 5.961, 24.776], [9.422, 6.211, 17.129], [7.368, 7.046, 17.427], [3.711, 6.493, 18.581], [7.889, 2.462, 23.254], [4.007, 2.46, 24.718], [4.009, 5.963, 24.719], [1.202, 5.96, 24.774], [10.554, 7.71, 24.354], [10.534, 3.275, 15.792], [9.59, 7.64, 20.638], [4.051, 7.707, 22.763], [3.197, 0.593, 18.774], [7.582, 8.462, 16.08], [9.299, 4.21, 22.771], [7.89, 5.962, 23.256], [6.449, 9.464, 24.776], [3.961, 0.829, 20.658], [7.953, 3.782, 15.82], [5.213, 6.319, 20.672], [1.804, 4.66, 14.396], [6.028, 8.256, 18.476], [8.012, 2.396, 21.118], [9.517, 1.784, 10.964], [7.033, 9.821, 13.86], [5.743, 6.399, 16.021], [6.525, 2.25, 17.764], [6.401, 5.004, 14.564], [3.498, 2.488, 13.718], [1.607, 6.526, 18.162], [6.383, 5.322, 18.202], [9.806, 9.75, 16.702], [4.611, 5.512, 13.233], [4.196, 8.865, 16.636], [1.762, 8.764, 17.631], [4.918, 3.568, 15.635]]}, "notes_on_the_results": {"known_limit": "Where our DFT code holds a lanthanide's 4f shell in the core, it uses pslibrary's PAW files with an added f projector. That projector was set by agreement with VASP, so a repeat in VASP isn't wholly independent. "}, "run_times": ["melt and quench of 2 cells with the learned potential PET-MAD, 64 runs (161 atoms): 2,037 to 5,938 s each on 4 vCPUs (AMD EPYC, Intel Xeon).", "r²SCAN relaxation in our DFT code, 127 runs (161 atoms): 320 to 2,757 s each on 16 vCPUs (AMD EPYC, Intel Xeon).", "HSE06 single point in our DFT code, 4 runs (161 atoms): 553 to 1,303 s each on 16 vCPUs (AMD EPYC, Intel Xeon)."]}